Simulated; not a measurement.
{"formula": "HfMnAu4", "space_group": "P4/mmm", "property": "orbital make-up of the electronic states", "method": {"name": "r²SCAN, with Löwdin's projections of the states", "program": "our DFT code", "known_error": "In our tests on 61 crystals, our DFT code and VASP agreed within 0.05 eV on a centre and 1 point on a share nine times in ten, but another choice of orbitals often changes a share by 10 to 60% of itself, and typically moves a centre by 0.1 eV, or by 0.3 for an early metal's d and 0.7 for a metal's p."}, "notes": ["Our DFT code projects the states on free atoms' orbitals, made orthogonal by Löwdin's method, and our own script averages over energy, so counts and shares are approximate.", "A shell's centre is the mean energy of the middle 80% of its filled states, over all its element's atoms, and its marks are the means around their 10% and 90% points. Its count includes its share of the bonds, so a formally empty shell has one too.", "Energies are from the Fermi level, and states are counted down to −12 eV, or −17 for Hf 5d. A shell may have gaps between its marks, so its centre is a mean and needn't be a level. Weight in a distant band can pull a mark far out, and the centre too.", "Densities of states are of both spins, and are converged to about 5%, except beside narrow peaks and in dips. Those at the Fermi level are averaged over about 0.1 eV, so beside a steep edge they take in its tail.", "These states are calculated without spin–orbit coupling, which would split Au 5d and Hf 5d.", "The remaining notes are on the crystal's structure and ground state.", "r²SCAN can give a metal moments that are too large, or that the real one lacks, and can choose the wrong order."], "caution": "Some of these results are doubtful; see the notes after them.", "structure": {"cell": {"a": 3.488, "c": 8.725}, "sites": [["Hf", "1a", 0, 0, 0], ["Mn", "1d", 0.5, 0.5, 0.5], ["Au", "2g", 0, 0, 0.3399], ["Au", "2h", 0.5, 0.5, 0.1682]], "relaxed_in": "r²SCAN", "starting_structure": "a calculated one from the Open Quantum Materials Database"}, "values": {"filled_shells": {"Hf 5d": {"electrons_per_atom": 3.1, "centre_eV": -3.46, "lower_mark_eV": -7.0, "upper_mark_eV": -0.4}, "Mn 3d": {"electrons_per_atom": 5.5, "centre_eV": -3.37, "lower_mark_eV": -5.4, "upper_mark_eV": -1.9}, "Au 5d": {"electrons_per_atom": 9.6, "centre_eV": -5.15, "lower_mark_eV": -6.8, "upper_mark_eV": -3.4}}, "states_at_the_fermi_level_per_eV_per_atom": 0.34, "mean_states_per_eV_per_atom_in_ranges_from_the_fermi_level": {"−1.5 to 0 eV": 0.35, "−0.3 to 0 eV": 0.35, "0 to 0.3 eV": 0.37, "0 to 1.5 eV": 0.45}, "shares_at_the_fermi_level_percent": {"Hf 5d": 39, "Au 5d": 11, "Mn 3d": 8, "the rest": 41}, "states_at_the_fermi_level_per_eV_per_atom_of_its_element": {"Hf 5d": 0.8, "Mn 3d": 0.16, "Au 5d": 0.057}}, "ground_state": {"method": "r²SCAN", "program": "our DFT code", "energy_above_hull_meV_per_atom": 24, "magnetic_order": "ferromagnetic"}, "notes_on_the_results": {"notes": ["Within 1.5 eV of the Fermi level the density of states, per eV and atom and averaged over about 0.1 eV, is highest (0.86) at the upper end of that range. Within 1.5 eV of the Fermi level it is lowest (0.28) at the lower end of that range.", "The rest of the states lies in shells that aren't named, such as most elements' outer s, or in no orbital, as between the atoms. At the Fermi level it is so large that the named shells are a poor description. Most metals' empty p shells aren't projected on, so their neighbours' counts and shares take in part of that weight.", "The remaining notes are on the crystal's structure and ground state.", "The crystal lies 24 meV per atom above another structure of this formula, one built by analogy with a form of LiHfAu₄, in space group C2/m."]}, "run_times": {"this_property": ["Our DFT code, r²SCAN single point with density of states (6 atoms, 400 k-points, 2,888-point k-mesh for the density of states, spin-polarised): 26 s on 16 vCPUs (AMD EPYC)."]}}